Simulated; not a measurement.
{"formula": "Zr3AuN", "space_group": "Cmcm", "property": "Bader charges", "method": {"name": "r²SCAN, with Bader's analysis of the density", "program": "our DFT code", "known_error": "In our tests on over 100 crystals, our DFT code's and VASP's mean charges of an element differed by 0.01 e in the median, and by about 0.3 e at most, in perchlorates, where our DFT code's match a calculation with all the electrons."}, "notes": ["Sites are numbered by element in the order of the structure's list, and are given only where an element's atoms differ by 0.05 e or more.", "A Bader charge is not an oxidation state: in a salt it's usually smaller, and in an alloy it also counts how the atoms share the space.", "Our own script averages the atoms' charges, and gives any maximum of the density on a bond between two like atoms of a non-metal or metalloid to those atoms.", "Electrons between the atoms, as in an electride, count as an atom's unless the density has a maximum there.", "The values leave out spin–orbit coupling."], "structure": {"cell": {"a": 3.371, "b": 11.534, "c": 9.031}, "sites": [["Zr", "4c", 0, 0.048, 0.25], ["Zr", "8f", 0, 0.3746, 0.0483], ["Au", "4c", 0, 0.751, 0.25], ["N", "4a", 0, 0, 0]], "relaxed_in": "r²SCAN", "starting_structure": "a calculated one from the Open Quantum Materials Database"}, "values": {"mean_charges_e": {"Zr": 1.41, "Au": -2.23, "N": -2.0}, "charges_of_unlike_sites_e": {"Zr1": 1.26, "Zr2": 1.48}, "mean_basin_volumes_Å3": {"Zr": 15.4, "Au": 28.7, "N": 12.8}}, "ground_state": {"method": "r²SCAN", "program": "our DFT code", "energy_above_hull_meV_per_atom": 0, "magnetic_order": "none"}, "run_times": {"this_property": ["Our DFT code, r²SCAN single point with Bader charges (10 atoms, 576 k-points): 30 s on 4 vCPUs (AMD EPYC)."]}}